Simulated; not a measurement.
{"formula": "Na3Tl3CoBr8", "space_group": "R-3m", "property": "electric field gradients and quadrupole couplings", "method": {"name": "r²SCAN+U+rVV10 (U = 2.3 eV on Co)", "program": "dft", "known_error": "In our tests on 74 crystals, none a known magnet or with a U, 83 quadrupole couplings lay typically 10% from the measured ones, but small ones can be far off, and in four salts with nearly degenerate d orbitals Fe's Mössbauer splittings were mostly 1.6 to 3 times too large."}, "notes": ["The gradients are for atoms at rest. Vzz is the tensor's principal value of largest size. A coupling is the size of eQVzz/h, for the isotope's tabulated quadrupole moment Q (Stone, IAEA, INDC(NDS)-0833, 2021). A site's number counts its element's sites in the structure's order.", "Spin–orbit coupling is left out, which can move the gradients at and beside Tl. In our tests it moved some heavy elements' by next to nothing, and Bi's in Bi₂Se₃ by over half.", "We haven't compared a gradient at Tl with measurement, so the known error doesn't cover it.", "The gradients are those of the magnetic state, whose order, uneven filling of the orbitals or slight distortion can give a site a gradient or an asymmetry that the structure's symmetry forbids. Where it makes a site's atoms differ, the largest is given. An NQR line leaves out the hyperfine field of that order, which would split it.", "The remaining notes are on the crystal's structure and ground state.", "In our tests on five chlorides and bromides, the gap in r²SCAN with a U was up to 1.5 eV too narrow.", "r²SCAN+U+rVV10 can choose the wrong magnetic order, or give one to a crystal that really has none."], "caution": "The crystal's structure or ground state is in some doubt; see the notes after the results.", "structure": {"cell": {"a": 8.406, "c": 22.946}, "sites": [["Na", "9d", 0.5, 0, 0.5], ["Tl", "9e", 0.5, 0, 0], ["Co", "3b", 0, 0, 0.5], ["Br", "6c", 0, 0, 0.2377], ["Br", "18h", 0.1507, 0.8493, 0.565]], "relaxed_in": "r²SCAN+U+rVV10 (U = 2.3 eV on Co)", "starting_structure": "a calculated one from the Alexandria database"}, "values": {"sites": {"Na": {"Vzz_1e21_V_per_m2": 0.33, "asymmetry": 0.36, "isotope": "23Na", "quadrupole_coupling_size_MHz": 0.835, "highest_NQR_line_MHz": 0.426}, "Tl": {"Vzz_1e21_V_per_m2": -8.51, "asymmetry": 0.55}, "Co": {"Vzz_1e21_V_per_m2": 7.03, "asymmetry": 0.0, "isotope": "59Co", "quadrupole_coupling_size_MHz": 71.4, "highest_NQR_line_MHz": 15.3}, "Br1": {"Vzz_1e21_V_per_m2": 3.52, "asymmetry": 0.0, "Vzz_axis": "along c", "isotope": "79Br", "quadrupole_coupling_size_MHz": 26.3, "highest_NQR_line_MHz": 13.1}, "Br2": {"Vzz_1e21_V_per_m2": 10.1, "asymmetry": 0.44, "Vzz_axis": "towards a neighbouring Co", "isotope": "79Br", "quadrupole_coupling_size_MHz": 75.3, "highest_NQR_line_MHz": 38.9}}}, "ground_state": {"method": "r²SCAN+U+rVV10", "program": "dft", "energy_above_hull_meV_per_atom": 45, "magnetic_order": "antiferromagnetic"}, "notes_on_the_results": {"notes": ["By Löwdin's projections, Br1's p orbital along the axis of Vzz holds 1.82 electrons, and the two across it 1.86 each on average; Br2's p orbital along the axis of Vzz holds 1.83 electrons, and the two across it 1.86 each on average. These counts move charge from anions to cations, so they compare only between sites with like neighbours, and to about 0.03 electron. In our tests an imbalance of under 0.2 electron followed the gradient poorly.", "The remaining notes are on the crystal's structure and ground state.", "The spins lie 8.4 Å or more apart and hardly couple, so they would be paramagnetic at all but the lowest temperatures.", "The electrons with a U may settle in several states, and this is the lowest that a search found in this cell."]}, "run_times": {"this_property": ["r²SCAN+U+rVV10 single point with electric field gradients (30 atoms, 54 k-points, spin-polarised): 91 s on 16 vCPUs (Intel Xeon).", "r²SCAN+U+rVV10 single point (30 atoms, 54 k-points, spin-polarised): 1.7 min on 16 vCPUs (Intel Xeon).", "Together these used 52 vCPU-minutes."]}}